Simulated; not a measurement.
{"formula": "TlBiMgBr6", "space_group": "P-31c", "property": "band gap", "method": {"name": "HSE06, without phonons or spin–orbit coupling, but for the values that name the coupling", "program": "dft", "known_error": "In our tests on ten halides of Tl or Pb, HSE06 without spin–orbit coupling missed the measured gap by 0.3 eV on average, either way."}, "notes": ["The change that spin–orbit coupling makes to the gap is from HSE06 made self-consistent with it.", "In our tests on five halides of Tl or Pb, HSE06's gap with the coupling was 0.4 to 1.0 eV narrower than the measured one."], "structure": {"cell": {"a": 7.17, "c": 13.883}, "sites": [["Tl", "2b", 0, 0, 0], ["Bi", "2c", "1/3", "2/3", 0.25], ["Mg", "2d", "2/3", "1/3", 0.25], ["Br", "12i", 0.0198, 0.3813, 0.6349]], "relaxed_in": "r²SCAN+rVV10", "starting_structure": "a calculated one from the Alexandria database"}, "values": {"band_gap_eV": 3.68, "gap_type": "direct", "valence_top_at": "Γ", "conduction_bottom_at": "Γ", "least_direct_gap_eV": 3.68, "band_gap_with_spin_orbit_eV": 2.66, "least_direct_gap_with_spin_orbit_eV": 2.66}, "ground_state": {"method": "r²SCAN+rVV10", "program": "dft", "energy_above_hull_meV_per_atom": 34, "band_gap_eV": 3.28, "band_gap_with_spin_orbit_eV": 2.28, "magnetic_order": "none"}, "run_times": {"this_property": ["HSE06 single point with band energies (18 atoms, 12 k-points, bands at 5 k-points): 65 s on 16 vCPUs (Intel Xeon).", "HSE06 single point (18 atoms, 12 k-points): 17 s on 16 vCPUs (Intel Xeon).", "HSE06+SOC single point (18 atoms, 12 k-points): 2.2 min on 16 vCPUs (Intel Xeon).", "Together these used 57 vCPU-minutes."]}}